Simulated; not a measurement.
{"formula": "Ti9Se2", "space_group": "Pbam", "property": "vacancy", "of": {"defect": "Se vacancy", "charge": 0}, "method": {"name": "r²SCAN supercell, relaxed in a fixed cell", "program": "dft", "known_error": "In 25 pure metals the vacancy's energy was 0.3 eV from the measured one on average and up to 1.1 eV off; no alloy or metallic compound was checked, and of magnetic compounds only two oxides, whose O vacancies were 0.3 and 0.9 eV too high."}, "notes": ["The remaining notes are on the crystal's structure and ground state.", "r²SCAN can give a metal moments that are too large, or that the real one lacks, and can choose the wrong order."], "values": {"formation_energy_with_its_atom_put_in_its_element_eV": null, "element_as": null, "change_of_net_moment_muB": null}, "structure": {"cell": {"a": 6.856, "b": 15.548, "c": 3.439}, "sites": [["Ti", "2a", 0, 0, 0], ["Ti", "4g", 0.1092, 0.4203, 0], ["Ti", "4g", 0.2195, 0.2095, 0], ["Ti", "4h", 0.0992, 0.8599, 0.5], ["Ti", "4h", 0.2165, 0.5555, 0.5], ["Se", "4h", 0.0159, 0.3019, 0.5]], "relaxed_in": "r²SCAN", "starting_structure": "a calculated one from the Materials Project"}, "ground_state": {"method": "r²SCAN", "program": "dft", "energy_above_hull_meV_per_atom": 8, "magnetic_order": "antiferromagnetic"}, "notes_on_the_results": {"notes": ["Its energy isn't settled. It changes the moments of atoms over 5.0 Å away by up to 0.4 μB, so the supercell has left the crystal's magnetic state. In a supercell of 132 atoms that repeats every 12.4 Å, the calculation gave 4.34 eV for the vacancy on Se, against trigonal Se (space group P3_121). The cell's net moment changed by 0.93 μB. A lone vacancy's energy in this crystal may be very different, so nothing here counts as a value. A learned potential (PET-OMat) gave DFT its first guess."]}, "run_times": {"this_property": ["Choice of a supercell: 1 s on 16 vCPUs (Intel Xeon).", "The learned potential PET-OMat, relaxations of a supercell with a vacancy (131 atoms, 2 defect positions): 2.2 min on 16 vCPUs (AMD EPYC).", "r²SCAN relaxation in a fixed cell, 4 runs (8 k-points, spin-polarised): from 20 min (131 atoms, 6 steps) to 85 min (131 atoms, 10 steps) on 16 vCPUs (Intel Xeon), summing to 3.2 h.", "r²SCAN single point, 4 runs (spin-polarised): from 1.9 min (44 atoms, 24 k-points) to 25 min (131 atoms, 8 k-points) on 16 vCPUs, summing to 65 min.", "r²SCAN single point, 2 runs (131 atoms, 72 k-points, spin-polarised): 57 to 58 min each on 32 vCPUs (Intel Xeon).", "Together these used 131 vCPU-hours.", "Its runs, timed or not, include those on the perfect crystal, but not any shared ones behind its element's energy."]}}